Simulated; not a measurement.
{"formula": "YRh4Al3", "space_group": "R-3m", "property": "electric field gradients and quadrupole couplings", "method": {"name": "r²SCAN", "program": "dft", "known_error": "In our tests on 74 crystals, 83 quadrupole couplings of various elements lay typically 10% from the measured ones, and within 25% four times in five, though small ones can be far off."}, "notes": ["The gradients are for atoms at rest. Vzz is the tensor's principal value of largest size. A coupling is the size of eQVzz/h, for the isotope's tabulated quadrupole moment Q (Stone, IAEA, INDC(NDS)-0833, 2021). A site's number counts its element's sites in the structure's order."], "caution": "Some of these results are doubtful; see the notes after them.", "structure": {"cell": {"a": 4.323, "c": 22.201}, "sites": [["Y", "3a", 0, 0, 0], ["Rh", "6c", 0, 0, 0.1296], ["Rh", "6c", 0, 0, 0.3878], ["Al", "3b", 0, 0, 0.5], ["Al", "6c", 0, 0, 0.2436]], "relaxed_in": "r²SCAN", "starting_structure": "a calculated one from the Alexandria database"}, "values": {"sites": {"Y": {"Vzz_1e21_V_per_m2": -2.48, "asymmetry": 0.0}, "Rh1": {"Vzz_1e21_V_per_m2": 3.3, "asymmetry": 0.0}, "Rh2": {"Vzz_1e21_V_per_m2": 0.94, "asymmetry": 0.0}, "Al1": {"Vzz_1e21_V_per_m2": -1.06, "asymmetry": 0.0, "Vzz_axis": "along c (towards a neighbouring Rh)", "isotope": "27Al", "quadrupole_coupling_size_MHz": 3.74, "highest_NQR_line_MHz": 1.12}, "Al2": {"Vzz_1e21_V_per_m2": 0.88, "asymmetry": 0.0, "Vzz_axis": "along c (towards a neighbouring Rh)", "isotope": "27Al", "quadrupole_coupling_size_MHz": 3.13, "highest_NQR_line_MHz": 0.939}}}, "ground_state": {"method": "r²SCAN", "program": "dft", "energy_above_hull_meV_per_atom": 69, "magnetic_order": "none"}, "notes_on_the_results": {"notes": ["By Löwdin's projections, Al1's p orbital along the axis of Vzz holds 0.74 electrons, and the two across it 0.73 each on average; Al2's p orbital along the axis of Vzz holds 0.72 electrons, and the two across it 0.74 each on average. These counts move charge from anions to cations, so they compare only between sites with like neighbours, and to about 0.03 electron. In our tests an imbalance of under 0.2 electron followed the gradient poorly.", "At Y, Rh1 and Rh2, a coarser mesh of k-points may change the gradient by up to a quarter, or by 0.04 × 10²¹ V/m² where it is small."]}, "run_times": {"this_property": ["r²SCAN single point with electric field gradients, 2 runs (8 atoms): 7 s (1,728 k-points) and 14 s (4,000 k-points) on 16 vCPUs (AMD EPYC).", "r²SCAN single point (8 atoms, 864 k-points): 21 s on 4 vCPUs (Intel Xeon).", "Together these used 7.0 vCPU-minutes."]}}